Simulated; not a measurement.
{"formula": "Ag3VO4", "space_group": "C2/c", "property": "surface energy and band edges", "of": {"face": "(3 0 -2)", "terminations": ["0.5 Ag (out of Ag3VO2), with half a plane of O at 0.21 Å, AgV0.5O (out of Ag3VO2) at 1.65 Å, O at 1.84 Å, half a plane of O at 3.05 Å, Ag2.5VO2 (out of Ag3VO2) at 3.27 Å and O at 3.47 Å beneath it as cut", "0.5 Ag (out of Ag3VO2), with half a plane of O at 0.13 Å, Ag2V0.5O (out of Ag3VO2) at 1.56 Å, O at 1.76 Å, half a plane of O at 2.97 Å, Ag2.5VO2 (out of Ag3VO2) at 3.18 Å and O at 3.39 Å beneath it as cut"]}, "method": {"name": "r²SCAN on a slab", "program": "dft"}, "notes": ["The cut isn't flat, but goes round some atoms.", "The cut breaks 16.9 Ag–O (2.16 to 2.53 Å) bonds per nm², besides 8.5 Ag–Ag (3.13 to 3.19 Å) contacts, for the two new faces together.", "The slab's two sides differ, so its energy and stress are their means, and any pair of numbers is in the order of the terminations.", "The slab is bare and stoichiometric. A learned potential (PET-OMat) chose its cut and starting positions, from which r²SCAN relaxed it, with its middle held.", "The remaining notes are on the crystal's structure and ground state.", "r²SCAN puts Cu's and Ag's filled d levels too high, so such a compound's gap is typically 0.8 to 1.5 eV too narrow, and can close."], "caution": "Some of these results are doubtful; see the notes after them.", "values": {"mean_surface_energy_J_per_m2": null, "ionisation_energy_eV": null, "electron_affinity_eV": null}, "structure": {"cell": {"a": 10.083, "b": 4.986, "c": 10.202, "beta": 115.64}, "sites": [["Ag", "4a", 0, 0, 0], ["Ag", "8f", 0.2378, 0.4528, 0.0945], ["V", "4e", 0, 0.5358, 0.25], ["O", "8f", 0.0931, 0.3329, 0.3979], ["O", "8f", 0.1207, 0.2653, 0.7127]], "relaxed_in": "r²SCAN", "starting_structure": "a measured one from the Crystallography Open Database", "slab": {"atoms": 176, "thickness_A": 17.9, "surface_cell": {"a": 4.99, "b": 28.45, "gamma": 90.0}}}, "ground_state": {"method": "r²SCAN", "program": "dft", "energy_above_hull_meV_per_atom": 0, "magnetic_order": "none"}, "notes_on_the_results": {"notes": ["More than 3.5 Å below the face, neighbouring atoms move 0.5 Å against each other as the slab relaxes, so it may no longer be a piece of this crystal. So its figures are unreliable, and none is given as a value."], "on_the_method": {"known_error": "None applies, since it gives no value."}}, "run_times": {"this_property": ["The learned potential PET-OMat, first guess at the structure, which DFT may not use (16 atoms): 11 s on 4 vCPUs (AMD EPYC).", "The learned potential PET-OMat, screening and relaxations of candidate slabs, 3 runs (at most 128 atoms): from 2.4 min (1 face) to 13 min (16 faces) on 16 vCPUs (AMD EPYC), summing to 19 min.", "r²SCAN relaxation in a fixed cell, 6 runs (cell with vacuum): from 34 s (64 atoms, 4 k-points, 5 steps) to 5.3 min (112 atoms, 16 k-points, 3 steps) on 16 vCPUs (AMD EPYC), summing to 15 min.", "r²SCAN relaxation in a fixed cell (176 atoms, 16 k-points, cell with vacuum, 9 steps): 14 min on 32 vCPUs (AMD EPYC).", "r²SCAN single point, 14 runs: from 12 s (32 atoms, 36 k-points) to 14 min (176 atoms, 22 k-points, cell with vacuum) on 16 vCPUs (AMD EPYC), summing to 62 min.", "r²SCAN single point, 2 runs (16 atoms): 14 s (75 k-points) and 21 s (81 k-points) on 4 vCPUs (AMD EPYC).", "r²SCAN single point with band energies, 2 runs (bands at 14 k-points, cell with vacuum): 90 s (96 atoms, 9 k-points) and 3.6 min (160 atoms, 6 k-points) on 16 vCPUs (AMD EPYC).", "r²SCAN single point with band energies, 2 runs (16 atoms, bands at 1 k-point): 12 s (50 k-points) and 14 s (64 k-points) on 4 vCPUs (AMD EPYC).", "HSE06 single point with band energies (16 atoms, 64 k-points, bands at 3 k-points): 34 s on 16 vCPUs (AMD EPYC).", "HSE06 single point, 2 runs (4 k-points, cell with vacuum): 2.2 min (64 atoms) and 4.4 min (96 atoms) on 16 vCPUs (AMD EPYC).", "Together these used 36 vCPU-hours.", "These runs were for 4 cuts of its faces together."]}}